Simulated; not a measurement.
{"formula": "HoMn2", "space_group": "Fd-3m", "property": "electric field gradients and quadrupole couplings", "method": {"name": "r²SCAN", "program": "our DFT code", "known_error": "In our tests on 74 crystals, none a known magnet or with a U, 83 quadrupole couplings lay typically 10% from the measured ones, but small ones can be far off, and in four salts with nearly degenerate d orbitals Fe's Mössbauer splittings were mostly 1.6 to 3 times too large."}, "notes": ["The gradients are for atoms at rest. Vzz is the tensor's principal value of largest size. A coupling is the size of eQVzz/h, for the isotope's tabulated quadrupole moment Q (Stone, IAEA, INDC(NDS)-0833, 2021).", "The gradients are those of the magnetic state, whose order, uneven filling of the orbitals or slight distortion can give a site a gradient or an asymmetry that the structure's symmetry forbids. Where it makes a site's atoms differ, the largest is given. An NQR line leaves out the hyperfine field of that order, which would split it.", "In our tests on five metals of lanthanides with 4f in the core, each relaxed in both codes, our DFT code's and VASP's gradients at atoms other than the lanthanide and Pt differed by up to a quarter, and small ones and their asymmetries by more.", "Any hyperfine field from the 4f moments of Ho is left out.", "The remaining notes are on the crystal's structure and ground state.", "Ho is calculated as trivalent, with its 4f electrons held in the core, so their moment and levels are left out. Its PAW file is pslibrary's, regenerated with an added f projector that was set by agreement with VASP.", "r²SCAN can give a metal moments that are too large, or that the real one lacks, and can choose the wrong order.", "r²SCAN's large moments on Mn made several metals' volumes over 5% too large in our tests."], "caution": "Some of these results are doubtful; see the notes after them.", "values": {"sites": {"Ho": {"Vzz_1e21_V_per_m2": null}, "Mn": {"Vzz_1e21_V_per_m2": -2.03, "asymmetry": 0.96, "Vzz_axis": "at 41° to its shortest bond (to Mn)", "isotope": "55Mn", "quadrupole_coupling_size_MHz": 16.2, "highest_NQR_line_MHz": 4.31}}}, "structure": {"origin_choice": 2, "cell": {"a": 7.783}, "sites": [["Ho", "8a", 0.125, 0.125, 0.125], ["Mn", "16d", 0.5, 0.5, 0.5]], "relaxed_in": "r²SCAN", "starting_structure": "a measured one from the Crystallography Open Database"}, "ground_state": {"method": "r²SCAN", "program": "our DFT code", "energy_above_hull_meV_per_atom": 0, "magnetic_order_without_4f_moments": "antiferromagnetic"}, "notes_on_the_results": {"notes": ["In 10²¹ V/m², Vzz comes out as −5.29 (asymmetry 0.63) at Ho. That isn't given as a value, since the 4f electrons are frozen as a round shell, which leaves out their own gradient.", "By Löwdin's projections, Mn's d orbitals hold 5.50 electrons, and dxy + dx²−y² − (dxz + dyz)/2 − dz² is −0.07, with z along the axis of Vzz. These counts move charge from anions to cations, so they compare only between sites with like neighbours, and to about 0.03 electron. A positive imbalance makes Vzz more positive, but uneven p orbitals, which aren't counted, often outweigh it.", "Where the asymmetry is near 1, Vzz's sign and axis say little.", "The remaining notes are on the crystal's structure and ground state.", "Its volume ends 14% larger than in the measured structure from which it began, which is beyond the usual error.", "In its magnetic order, a distortion strains the crystal by up to 0.8% and shifts atoms by up to 0.07 Å, which is averaged out in the structure that is given."]}, "run_times": {"this_property": ["Our DFT code, r²SCAN single point with electric field gradients, 2 runs (12 atoms, spin-polarised): 37 s (392 k-points) and 60 s (768 k-points) on 16 vCPUs (AMD EPYC).", "Our DFT code, r²SCAN single point (12 atoms, 392 k-points, spin-polarised): 56 s on 16 vCPUs (AMD EPYC).", "Together these used 41 vCPU-minutes."]}}